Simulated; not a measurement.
{"formula": "Zr2Ti2Co2In5", "space_group": "P2/m", "property": "plasma frequency and Fermi velocity", "method": {"name": "r²SCAN", "program": "The DFT code and BoltzTraP2 26.3.1", "known_error": "In our tests on 28 metals, its plasma frequencies missed the measured ones by 13% in the median and were mostly too high, most of all in the magnets Fe and FeSn, at 1.7 and 2.6 times the measured."}, "notes": ["BoltzTraP2 interpolated the bands from 1047 irreducible k-points. The sums over the Fermi surface are at 300 K, without spin–orbit coupling. The plasma frequency is Drude's, unscreened. All electrons are taken to have one mean free path λ, which isn't calculated. Correlations that make electrons heavier are left out.", "These are the figures of the magnetic order that is given, and can change much with that order.", "The remaining notes are on the crystal's structure and ground state.", "r²SCAN puts the magnetic metals Cr, Fe and Co too low in energy beside many of their compounds, so one that has been made can seem unstable, most of all where that element is among its competing phases.", "r²SCAN can give a metal moments that are too large, or that the real one lacks, and can choose the wrong order."], "values": {"plasma_frequency_eV": 2.51, "rms_fermi_velocity_1e5_m_per_s": 3.67, "resistivity_times_mean_free_path_1e-16_ohm_m2": 30.5, "lowest_plasma_frequency_eV": 1.26, "highest_plasma_frequency_eV": 3.47, "resistivity_times_mean_free_path_along_best_axis_1e-16_ohm_m2": 16.4, "resistivity_times_mean_free_path_along_worst_axis_1e-16_ohm_m2": 97.3}, "structure": {"cell": {"a": 7.399, "b": 3.177, "c": 8.99, "beta": 95.58}, "sites": [["Zr", "2m", 0.2954, 0, 0.5649], ["Ti", "2m", 0.3122, 0, 0.1612], ["Co", "2n", 0.4211, 0.5, 0.361], ["In", "1b", 0, 0.5, 0], ["In", "2n", 0.042, 0.5, 0.3272], ["In", "2n", 0.3528, 0.5, 0.8682]], "relaxed_in": "r²SCAN", "starting_structure": "a calculated one, made by putting other elements into a structure from the Materials Project or the Crystallography Open Database and relaxing it with the learned potential PET-OMat"}, "ground_state": {"method": "r²SCAN", "program": "dft", "energy_above_hull_meV_per_atom": 41, "magnetic_order": "antiferromagnetic"}, "notes_on_the_results": {"notes": ["The plasma frequency is 3.47 eV along b, 2.29 at 15° from the normal to the ab plane and 1.26 at 15° from a, with a root mean square of 2.51. On their own k-mesh, these sums have 0.34 states per eV and atom at the Fermi level.", "The resistivity times λ is 16.4 × 10⁻¹⁶ Ω m² along b, 37.2 at 19° from the normal to the ab plane and 97.3 at 19° from a, with a harmonic mean of 30.5."]}, "run_times": {"this_property": ["r²SCAN single point with band energies, 9 runs (22 atoms, 234 k-points, spin-polarised): from 66 s (bands at 63 k-points) to 4.1 min (bands at 320 k-points) on 16 vCPUs (AMD EPYC), summing to 23 min.", "BoltzTraP2, band interpolation and Boltzmann transport, 4 runs (22 atoms, 22 bands): from 3 s (63 irreducible k-points) to 9 s (1,047 irreducible k-points) on 4 vCPUs (AMD EPYC), summing to 20 s.", "Together these used 6.2 vCPU-hours."]}}